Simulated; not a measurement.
{"step": "CH3OH* → CH3O* + H*", "face": "δ-Ni₂Si(100)", "about": "Part of a network of reactions for the thermal atomic layer deposition of Ni2Si on itself. The slab was cut from the crystal at rev-vdW-DF2's lattice (a = 5.016, b = 3.715, c = 7.040 Å), and is 6.9 Å thick, with its lowest 44% of atoms held and Ni outermost. In rev-vdW-DF2 it had the lowest surface energy, by only 1 to 3%, of 57 endings of 9 low-index faces that aren't polar, each in its smallest cell, at chemical potentials midway between those of the film's equilibria with its two neighbouring solids. In rev-vdW-DF2's tests of this slab with Cl, CO and an adatom, a finer k-mesh than the energies' moved an energy of adsorption by up to 0.007 eV (0.5%), a wider cell (where the site was the same) by 0.009 eV (0.7%), and more held layers by 0.07 eV (5.0%), where the percentages are of those energies' mean size. The film is taken to be this form of the crystal, though it may grow in another, or be amorphous.", "method": "Plane-wave PAW DFT in our DFT code. rev-vdW-DF2 made the structures and vibrations, from starts that learned potentials proposed, and r²SCAN+rVV10, optB88-vdW and RPBE are single points on those structures. optB88-vdW is close kin to rev-vdW-DF2, so their agreement shows little, and RPBE has no dispersion, so it binds large fragments too weakly. A star marks what is adsorbed. Each fragment is alone in its cell on a clean face, where a film that grows is crowded and rough. Energies are electronic, with no zero-point energy unless they say so. The slab is Ni48Si24, with its lowest 32 atoms held, in a cell of 1.05 nm² by 25 Å, with a dipole correction. Its k-mesh is 2×2 shifted for structures and 3×3 for energies, which are extrapolated from a Gaussian smearing of 0.2 eV. Each energy had a search for lower electronic states. rev-vdW-DF2's also tested for a magnet, and the other methods have spin only where it found one. Wavenumbers are with the slab held still, so by the reduced mass the stretch of a bond to one of its atoms is too low, by up to about half where that atom is much the lighter. Reactants and products are each at their lowest found, and apart, from runs that aren't among those timed here. Free molecules and solids were relaxed in rev-vdW-DF2 too, in cells and meshes of their own, and each method has one cutoff for them and the slab. Atoms count as bonded within 1.22 times the sum of their covalent radii plus 0.1 Å, and hollows of different stacking aren't told apart.", "search": "The learned potential PET-MAD began 18 scans and 40 guesses with the bonds half made, and refined the lowest, which it also tried at 24 other places. Another learned potential climbed from 32 copies of the lowest tops. DFT tried 4 of the lowest paths, and a lower one may exist. Moves between sites and conformers are taken to be faster than the step. One calculator jumped between all these structures, which is the likely cause of any warning on its trajectory's energy.", "known_errors": ["Against 15 barriers of small molecules on Ru, Rh, Ir and NiAl, derived from measurements (three are those of functionals that match molecular beams, one of them RPBE), the mean absolute error was 0.41 eV (46% of the mean size) in rev-vdW-DF2, 0.50 (55%) in r²SCAN+rVV10, 0.35 (39%) in optB88-vdW and 0.16 (18%) in RPBE. On average rev-vdW-DF2 put the 7 from the gas 0.56 eV (77%) too low, the 5 splittings on the surface 0.29 eV (31%) too low and the 3 recombinations 0.28 eV (22%) too high. In rev-vdW-DF2, 29 differences between them of over 0.2 eV (0.87 on average) were 58% off, and 86% had the right sign. So rev-vdW-DF2 missed our pass mark (0.2 eV and 25%, with differences under 50% off and 85% right in sign). RPBE met it. Trends between faces are barely tested. No measured case had a halogen, a precursor or a large ligand, or was on Mo or a silicide.", "A random 162 steps were searched again on PET-MAD alone, about three times as hard and from another seed. In rev-vdW-DF2 its top was over 0.1 eV lower (about 14% of a typical barrier) in 24, and that much higher in 11. Only 10 of the lower ones were converged saddles that lead to the products, and those were at most 0.5 eV lower.", "As a test of the program alone, VASP made r²SCAN+rVV10 single points on the same structures for 1099 steps of smaller fragments without spin. Its barriers differed from our DFT code's by a mean 0.004 eV (0.6% of their mean size), and by at most 0.03."], "outcome": "The top is a saddle that was converged on DFT's forces, with a negative curvature along its mode. DFT relaxations from its two sides gave the structures before and after it. Those could stop at 0.05 eV/Å, so either may be a shelf and no true minimum.", "top_above_the_reactants_eV": {"rev-vdW-DF2": 0.91, "r²SCAN+rVV10": 1.05, "optB88-vdW": 0.9, "RPBE": 1.12, "range": "0.22 eV, 22% of their mean size (0.15 eV without RPBE)"}, "top_above_the_free_molecule_eV": {"rev-vdW-DF2": 0.08, "r²SCAN+rVV10": 0.06, "optB88-vdW": 0.04, "RPBE": 0.79, "range": "0.75 eV, 309% of their mean size (0.04 eV without RPBE)", "signs": "agree"}, "reaction_energy_eV": {"rev-vdW-DF2": -0.28, "r²SCAN+rVV10": -0.32, "optB88-vdW": -0.27, "RPBE": -0.08, "range": "0.24 eV, 101% of their mean size (0.05 eV without RPBE)", "signs": "agree"}, "rates": {"about": "By transition-state theory, at kT/h over the highest in free energy of the top and the two sides, with no tunnelling, diffusion or count of equivalent paths. Where two fragments meet, a constant is per site, and is to be multiplied by both coverages. The adsorbate's atoms vibrate harmonically on a rigid slab, with imaginary modes and those under 50 cm⁻¹ raised to that, which understates the entropy of what is loosely bound.", "°C": [200, 300, 400], "forward": {"rev-vdW-DF2_zero_point_change_to_the_top_eV": -0.2, "rev-vdW-DF2_prefactor_over_the_top_at_300_°C_per_s": "1.7e+12", "log10_rate_constant_per_s": {"rev-vdW-DF2": [4.6, 5.9, 6.9], "r²SCAN+rVV10": [3.1, 4.7, 5.9], "optB88-vdW": [4.7, 6.0, 7.0], "RPBE": [2.3, 4.1, 5.4], "range": [2.4, 1.9, 1.6], "range_without_RPBE": [1.6, 1.3, 1.1]}}, "backward": {"rev-vdW-DF2_zero_point_change_to_the_top_eV": -0.06, "rev-vdW-DF2_prefactor_over_the_top_at_300_°C_per_s": "1.1e+13", "log10_rate_constant_per_s": {"rev-vdW-DF2": [0.8, 3.0, 4.5], "r²SCAN+rVV10": [-1.0, 1.5, 3.3], "optB88-vdW": [1.0, 3.2, 4.7], "RPBE": [0.7, 2.9, 4.5], "range": [2.0, 1.7, 1.4], "range_without_RPBE": [2.0, 1.7, 1.4]}}, "from_the_gas": {"about": "Of an ideal gas that is trapped at every collision, and then either leaves or takes this step, on 15 sites a nm².", "collisions_per_site_and_s_at_10_Pa": [14000.0, 13000.0, 12000.0], "log10_chance_per_collision": {"rev-vdW-DF2": [-3.3, -3.3, -3.2], "r²SCAN+rVV10": [-3.1, -3.1, -3.1], "optB88-vdW": [-3.0, -3.0, -3.0], "RPBE": [-10.9, -9.6, -8.6], "range": [7.9, 6.6, 5.6], "range_without_RPBE": [0.3, 0.3, 0.2]}}}, "in_rev-vdW-DF2": {"apart": {"CH3OH*": "O to 1 Ni", "CH3O*": "O to 1 Ni and 1 Si", "H*": "H to 2 Ni"}, "along_the_path": {"before": {"eV_against_the_top_on_the_structures_mesh": -0.48, "parting_O5–H6_Å": 0.99, "bonded": "no bond to the slab"}, "top": {"eV_against_the_top_on_the_structures_mesh": 0.0, "parting_O5–H6_Å": 1.41, "bonded": "O to 1 Si; H to 1 Ni"}, "after": {"eV_against_the_top_on_the_structures_mesh": -1.17, "parting_O5–H6_Å": 3.82, "bonded": "O to 1 Ni and 1 Si; H to 2 Ni"}}, "at_the_top": {"bonds_to_the_slab_Å": {"O5–Si(s)": [1.81], "H6–Ni(s)": [1.58]}, "own_bonds_Å": {"C1–H2": 1.1, "C1–H3": 1.1, "C1–H4": 1.1, "C1–O5": 1.44}, "bader_charge_e": -0.46, "bader_charges_e": {"C1": 0.44, "H2": 0.03, "H3": 0.03, "H4": 0.03, "O5": -1.18, "H6": 0.19}, "work_function_eV": {"clean": 4.95, "with_it": 4.56}, "d_band_centre_of_the_bonded_atoms_when_clean_eV": -1.63, "largest_move_of_a_slab_atom_Å": 0.18, "wavenumbers_cm-1": "850i 79 92 145 209 231 440 618 946 1126 1137 1228 1405 1421 1435 2908 2984 3035", "structure_Å": "C1 0.00 0.00 2.14; H2 0.17 -1.03 1.80; H3 0.96 0.53 2.17; H4 -0.46 0.00 3.14; O5 -0.90 0.68 1.24; H6 -1.89 -0.19 0.74; Si(s) -0.44 1.06 -0.47; Ni(s) -2.10 -0.68 -0.75"}}, "notes": ["No barrier was sought between the gas and its adsorbed state."], "run_times": ["a search for a fragment's poses with the learned potential PET-MAD (78 atoms): 344 s on 16 vCPUs (AMD EPYC).", "a search for a step's saddles with the learned potential PET-MAD (78 atoms): 1,108 s on 16 vCPUs (AMD EPYC).", "rev-vdW-DF2 search for a saddle and its ends in our DFT code, with the learned potential PET-MAD choosing the steps, 2 runs (78 atoms): 385 to 1,014 s each on 16 vCPUs (AMD EPYC).", "rev-vdW-DF2 relaxation of a slab in our DFT code (72 atoms): 23 s on 16 vCPUs (AMD EPYC).", "rev-vdW-DF2 single point on a slab in our DFT code, with a search for lower electronic states, 3 runs (72 to 78 atoms): 17 to 336 s each on 16 vCPUs (AMD EPYC).", "r²SCAN+rVV10 single point on a slab in our DFT code, with a search for lower electronic states, 2 runs (72 to 78 atoms): 100 to 157 s each on 16 vCPUs (AMD EPYC).", "optB88-vdW single point on a slab in our DFT code, with a search for lower electronic states, 2 runs (72 to 78 atoms): 37 to 51 s each on 16 vCPUs (AMD EPYC).", "RPBE single point on a slab in our DFT code, with a search for lower electronic states, 2 runs (72 to 78 atoms): 30 to 34 s each on 16 vCPUs (AMD EPYC).", "searches for saddles and their ends with a learned potential, and not DFT (78 atoms): 26 s on one shared H100.", "rev-vdW-DF2 force constants of an adsorbate by finite differences in our DFT code (78 atoms): 722 s on 16 vCPUs (AMD EPYC)."]}